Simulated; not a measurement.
{"material": "amorphous SiO₂/largely crystalline HfO₂ with an oxide layer of 75% Nd and 25% Mo", "family": "dipole layers between amorphous silica and largely crystalline hafnia", "design": {"dopant": "Nd", "codopant": "Mo", "share": 25}, "added_cations_1e14_per_cm2": {"Mo": 1.81, "Nd": 5.44}, "method": "Learned potentials made this structure. NEP89 quenched the two films, and PET-MAD relaxed them, and then, with every mass set to 25 u, melted the middle of the stack at 5000 K, held it at 3200 K for 4.5 ps, cooled it to 1400 K in 9 ps and then to 100 K, and relaxed it. r²SCAN in our DFT code at 500 eV (PAW, Γ point, dipole correction) then relaxed it for up to 12 steps, towards 0.12 eV/Å. Atoms tagged 0 stayed where the potentials put them, and those tagged 2 moved as one body. The undoped stacks' and crystalline oxides' values were calculated beforehand in our DFT code, with the same PAW files. A threshold shift is the vacuum step of a blank, which is the same stack with a layer of HfO₂, less this stack's. The learned potential is poor for open 4f shells, so it melted La in place of Nd, and only the DFT relaxation tells the two apart. There Nd is trivalent, with its 4f electrons held in the core, so their levels are left out of the gap.", "check_against_measurements": "This method missed its check: for six elements, differences between mean shifts were 0.32 V off, where 0.25 was allowed and predicting no change gives 0.44. That supports a large change's direction, and not its size. The other quantities are unchecked. No measured shift was compared for Mo. No measured shift was compared for Nd.", "limits": "There is no silicon channel, gate metal or fixed charge, and the layer was put at the interface by hand. The potentials have no explicit long-range electrostatics. PET-MAD's energies favour large dipoles more than r²SCAN's do, so it probably exaggerates differences between layers. The slab's free faces can set its gap. The melt's height is fixed by an assumed volume for each oxide, which the added thickness mostly repeats.", "note": "This is one small glass. Its step scatters from glass to glass by 0.6 to 1.2 V, depending on the layer, so only the mean of many is a prediction. A state's shares are as our DFT code divides it among the atoms, and another division would give other shares.", "caution": "Some of these results are doubtful; see the notes after them.", "zero_of_the_shifts": "The blank only adds HfO₂ to HfO₂, which should shift nothing, yet its vacuum step lies 0.26 ± 0.05 V from that of the stack with no layer, for an unknown cause. So the zero of these shifts is unsure by about that much, and those from the blank were mostly more negative than the measured ones.", "threshold_shift_of_all_cells_V": {"mean": -0.444, "standard_error": 0.076, "cells": 126, "mean_from_the_stack_with_no_layer": -0.181}, "r2SCAN": {"vacuum_step_hafnia_less_silica_eV": -2.375, "slab_gap_eV": 2.703, "highest_filled_state_shares": {"Si": 0.04, "O": 0.92, "Hf": 0.0, "Nd": 0.03, "Mo": 0.0}, "lowest_empty_state_shares": {"Si": 0.0, "O": 0.38, "Hf": 0.02, "Nd": 0.03, "Mo": 0.57}, "threshold_shift_V": 1.002, "largest_force_left_eV_per_angstrom": 0.071, "dopants": {"Mo": {"effective_coordination_number": 3.95, "oxygen_bond_angstrom": 1.795, "share_of_its_oxygens_on_Si": 0.22, "share_of_its_oxygens_on_Hf": 0.11}, "Nd": {"effective_coordination_number": 5.11, "oxygen_bond_angstrom": 2.36, "share_of_its_oxygens_on_Si": 0.55, "share_of_its_oxygens_on_Hf": 0.31}}, "Si_O_Si_bridges": 41, "oxygens_on_one_Si": 14, "O_O_bonds": 0}, "structure_from_the_learned_potentials": {"cell_angstrom": [10.5, 10.5, 30.0], "elements": "Si Si Si O Si O Si O O O O Si Si Si Si O O Si O Si Si O O Si O Si O O Si O O Si O Si O Si Si O Si Si Si O O O O O O O O Si O O O O Si O O O O O O O O O O O O O O O O O O Hf Hf O O O O O O O O O Hf O O O O O O O O Hf O O O Hf O Hf O O Hf O Hf Hf Hf O O O Hf O O Hf Hf O O Hf O O Hf Hf O O O Hf Hf O O Hf Hf O Hf O O O O Hf Hf O O Hf O O O Nd O O O O O Nd O Nd Mo Mo Nd Nd O O O O O O O O Nd", "tags": "10111100011101110101110110100110100001000111000001010100100100000101011121111211211122212221211122121122112222222211222211212111121121211212122111111111111111111111111", "positions_angstrom": [[5.697, 9.672, 12.978], [4.583, 10.281, 6.282], [4.524, 6.22, 10.664], [2.439, 1.134, 12.471], [7.81, 3.313, 17.457], [8.218, 3.91, 10.246], [7.96, 3.932, 8.668], [3.571, 0.845, 5.525], [2.392, 4.998, 7.787], [1.796, 10.323, 18.89], [5.708, 6.927, 9.8], [0.471, 4.888, 13.113], [2.43, 1.911, 6.042], [6.829, 1.712, 12.507], [4.624, 3.139, 10.589], [3.09, 0.585, 10.006], [4.439, 0.126, 7.885], [1.833, 2.527, 11.918], [9.932, 1.533, 7.541], [8.611, 5.176, 11.18], [9.56, 1.42, 11.392], [4.39, 6.779, 12.179], [4.771, 2.489, 9.063], [2.955, 10.426, 11.482], [5.032, 4.676, 10.669], [3.667, 1.329, 8.687], [3.127, 6.402, 9.895], [2.744, 3.464, 5.613], [8.448, 7.494, 6.839], [10.125, 4.951, 11.738], [4.318, 7.353, 14.814], [3.612, 7.319, 6.57], [6.906, 0.085, 12.308], [7.721, 10.218, 6.101], [0.664, 5.128, 5.921], [2.115, 6.365, 8.618], [6.062, 6.389, 8.308], [0.427, 2.278, 11.124], [2.249, 4.91, 6.162], [8.604, 1.15, 8.394], [9.87, 1.815, 5.937], [3.036, 3.145, 11.01], [2.015, 9.163, 11.647], [1.345, 6.185, 13.36], [9.361, 3.34, 5.6], [0.924, 1.578, 5.472], [7.606, 2.42, 8.21], [9.434, 7.773, 8.117], [8.337, 8.736, 5.799], [9.875, 7.308, 9.575], [4.711, 6.505, 7.448], [5.638, 2.309, 11.564], [7.852, 10.403, 7.714], [9.838, 0.212, 12.381], [9.651, 4.77, 6.343], [9.295, 4.494, 7.916], [0.676, 6.387, 9.308], [6.132, 10.405, 5.756], [3.072, 6.178, 5.513], [8.333, 2.286, 12.161], [4.128, 8.732, 5.983], [7.008, 7.414, 7.533], [8.808, 6.131, 6.009], [6.715, 4.896, 8.298], [2.352, 7.602, 7.579], [8.611, 3.001, 16.097], [8.712, 0.802, 5.358], [10.03, 8.463, 10.643], [2.51, 1.845, 7.669], [8.96, 0.93, 9.952], [8.632, 6.419, 10.152], [1.452, 3.538, 13.146], [8.681, 1.69, 24.569], [3.164, 6.959, 20.455], [8.379, 10.442, 20.497], [6.744, 8.537, 17.311], [7.098, 4.795, 17.373], [8.651, 3.441, 22.614], [2.012, 1.664, 20.521], [10.309, 5.265, 17.223], [0.996, 8.676, 24.642], [2.018, 8.675, 20.764], [4.482, 6.986, 18.863], [4.572, 5.252, 20.884], [4.806, 5.178, 23.099], [8.685, 8.682, 24.578], [8.648, 10.429, 22.622], [6.986, 6.605, 19.325], [5.925, 3.431, 22.802], [3.435, 1.682, 24.581], [8.654, 6.94, 22.613], [7.25, 1.61, 20.871], [0.681, 6.934, 22.813], [3.012, 3.412, 20.447], [1.998, 5.164, 20.62], [9.531, 5.139, 20.744], [3.437, 8.673, 24.569], [7.395, 6.931, 24.195], [4.481, 1.709, 20.982], [10.061, 5.186, 23.1], [6.704, 3.788, 19.885], [1.688, 6.966, 18.916], [7.39, 3.436, 24.195], [3.402, 6.912, 22.621], [8.447, 7.086, 20.579], [3.172, 10.398, 20.465], [10.061, 8.681, 23.112], [3.396, 10.435, 22.624], [3.396, 3.422, 22.615], [3.435, 5.169, 24.575], [10.062, 1.684, 23.107], [0.994, 1.684, 24.637], [0.992, 5.184, 24.633], [7.393, 10.433, 24.203], [5.86, 8.717, 19.138], [6.564, 2.257, 17.546], [0.673, 3.434, 22.816], [2.146, 10.429, 24.212], [6.246, 8.679, 24.626], [0.674, 10.431, 22.829], [8.465, 3.26, 20.587], [5.52, 5.174, 19.048], [6.24, 5.182, 24.624], [7.0, 0.058, 18.951], [8.682, 5.19, 24.566], [0.484, 5.357, 19.096], [5.798, 1.708, 19.421], [1.655, 10.26, 15.046], [4.313, 3.438, 18.901], [2.145, 6.926, 24.206], [0.582, 8.712, 19.273], [9.733, 10.352, 19.058], [4.804, 1.683, 23.105], [9.803, 8.676, 20.989], [6.242, 1.689, 24.628], [9.828, 1.712, 20.868], [7.25, 8.731, 20.669], [4.813, 8.677, 23.102], [0.55, 1.444, 18.995], [5.92, 10.432, 22.818], [5.443, 9.995, 14.518], [2.145, 3.43, 24.204], [5.927, 6.928, 22.804], [4.542, 8.657, 20.918], [8.964, 0.066, 15.359], [2.268, 8.159, 13.584], [6.599, 2.046, 14.059], [6.417, 8.212, 12.833], [4.392, 9.907, 12.07], [7.621, 5.48, 12.388], [7.085, 6.629, 14.847], [7.588, 4.154, 14.27], [4.573, 10.463, 18.985], [8.921, 8.739, 12.495], [0.102, 9.88, 15.739], [5.543, 6.653, 13.819], [8.342, 6.902, 16.932], [0.431, 3.378, 16.102], [0.403, 1.212, 16.957], [9.945, 4.596, 14.34], [9.627, 7.117, 18.984], [8.979, 3.056, 18.615], [5.3, 4.929, 13.899], [0.133, 8.775, 17.154], [1.269, 3.443, 18.762], [10.345, 8.492, 14.53], [6.798, 0.261, 16.116]]}, "structure_after_r2SCAN": {"cell_angstrom": [10.5, 10.5, 30.0], "elements": "Si Si Si O Si O Si O O O O Si Si Si Si O O Si O Si Si O O Si O Si O O Si O O Si O Si O Si Si O Si Si Si O O O O O O O O Si O O O O Si O O O O O O O O O O O O O O O O O O Hf Hf O O O O O O O O O Hf O O O O O O O O Hf O O O Hf O Hf O O Hf O Hf Hf Hf O O O Hf O O Hf Hf O O Hf O O Hf Hf O O O Hf Hf O O Hf Hf O Hf O O O O Hf Hf O O Hf O O O Nd O O O O O Nd O Nd Mo Mo Nd Nd O O O O O O O O Nd", "tags": "10111100011101110101110110100110100001000111000001010100100100000101011121111211211122212221211122121122112222222211222211212111121121211212122111111111111111111111111", "positions_angstrom": [[5.833, 9.584, 12.963], [4.583, 10.281, 6.282], [4.547, 6.177, 10.647], [2.443, 1.048, 12.481], [8.104, 3.011, 17.218], [8.265, 4.035, 10.23], [7.96, 3.932, 8.668], [3.571, 0.845, 5.525], [2.392, 4.998, 7.787], [2.107, 10.041, 18.626], [5.733, 6.912, 9.807], [0.505, 4.83, 13.151], [2.43, 1.911, 6.042], [6.855, 1.666, 12.461], [4.622, 3.104, 10.601], [3.179, 0.583, 10.049], [4.439, 0.126, 7.885], [1.839, 2.441, 11.941], [9.932, 1.533, 7.541], [8.66, 5.236, 11.231], [9.583, 1.428, 11.376], [4.459, 6.713, 12.17], [4.771, 2.489, 9.063], [3.018, 10.36, 11.5], [5.044, 4.637, 10.647], [3.667, 1.329, 8.687], [3.143, 6.381, 9.891], [2.744, 3.464, 5.613], [8.448, 7.494, 6.839], [10.165, 4.931, 11.78], [4.589, 7.287, 14.72], [3.612, 7.319, 6.57], [6.957, 0.042, 12.204], [7.721, 10.218, 6.101], [0.664, 5.128, 5.921], [2.115, 6.365, 8.618], [6.062, 6.389, 8.308], [0.461, 2.259, 11.088], [2.249, 4.91, 6.162], [8.604, 1.15, 8.394], [9.87, 1.815, 5.937], [3.05, 3.13, 11.101], [2.124, 9.062, 11.573], [1.587, 5.951, 13.362], [9.361, 3.34, 5.6], [0.924, 1.578, 5.472], [7.606, 2.42, 8.21], [9.434, 7.773, 8.117], [8.337, 8.736, 5.799], [9.955, 7.413, 9.57], [4.711, 6.505, 7.448], [5.644, 2.257, 11.549], [7.852, 10.403, 7.714], [9.86, 0.253, 12.404], [9.651, 4.77, 6.343], [9.295, 4.494, 7.916], [0.684, 6.398, 9.328], [6.132, 10.405, 5.756], [3.072, 6.178, 5.513], [8.342, 2.306, 12.111], [4.128, 8.732, 5.983], [7.008, 7.414, 7.533], [8.808, 6.131, 6.009], [6.715, 4.896, 8.298], [2.352, 7.602, 7.579], [8.861, 2.643, 15.85], [8.712, 0.802, 5.358], [10.178, 8.698, 10.452], [2.51, 1.845, 7.669], [8.958, 0.934, 9.951], [8.761, 6.637, 10.415], [1.354, 3.359, 13.236], [8.939, 1.437, 24.345], [3.464, 6.72, 20.227], [8.683, 10.201, 20.254], [7.125, 8.315, 17.135], [7.418, 4.501, 17.054], [8.909, 3.188, 22.39], [2.294, 1.37, 20.304], [10.569, 4.949, 17.097], [1.254, 8.423, 24.418], [2.288, 8.419, 20.534], [4.804, 6.742, 18.642], [4.892, 5.024, 20.664], [5.063, 4.926, 22.875], [8.942, 8.43, 24.354], [8.906, 10.177, 22.398], [7.335, 6.284, 19.055], [6.183, 3.179, 22.578], [3.693, 1.43, 24.357], [8.912, 6.688, 22.389], [7.53, 1.362, 20.668], [0.939, 6.682, 22.589], [3.249, 3.145, 20.207], [2.307, 4.948, 20.458], [9.823, 4.876, 20.548], [3.695, 8.421, 24.345], [7.653, 6.679, 23.971], [4.749, 1.463, 20.763], [10.319, 4.934, 22.876], [7.001, 3.536, 19.653], [2.009, 6.715, 18.678], [7.648, 3.183, 23.971], [3.66, 6.659, 22.397], [8.734, 6.836, 20.349], [3.451, 10.137, 20.228], [10.319, 8.429, 22.888], [3.654, 10.182, 22.4], [3.654, 3.17, 22.391], [3.693, 4.917, 24.351], [10.32, 1.431, 22.883], [1.252, 1.432, 24.413], [1.25, 4.932, 24.409], [7.65, 10.181, 23.979], [6.156, 8.479, 18.88], [6.818, 2.01, 17.342], [0.931, 3.181, 22.592], [2.404, 10.177, 23.988], [6.504, 8.427, 24.402], [0.932, 10.179, 22.605], [8.759, 2.997, 20.361], [5.799, 4.911, 18.835], [6.498, 4.93, 24.4], [7.309, -0.147, 18.717], [8.94, 4.938, 24.342], [0.799, 5.114, 18.92], [6.083, 1.473, 19.226], [1.942, 9.788, 14.874], [4.585, 3.196, 18.688], [2.402, 6.673, 23.982], [0.877, 8.458, 19.021], [10.041, 10.1, 18.808], [5.062, 1.431, 22.881], [10.082, 8.438, 20.762], [6.5, 1.436, 24.404], [10.092, 1.447, 20.662], [7.54, 8.477, 20.393], [5.071, 8.425, 22.878], [0.866, 1.186, 18.708], [6.178, 10.18, 22.594], [5.734, 9.857, 14.522], [2.403, 3.177, 23.98], [6.185, 6.676, 22.58], [4.821, 8.402, 20.71], [9.27, -0.176, 15.233], [2.615, 7.872, 13.342], [6.665, 1.958, 14.02], [6.57, 8.134, 12.733], [4.428, 9.819, 12.197], [7.616, 5.424, 12.419], [7.296, 6.467, 14.832], [7.682, 3.998, 14.247], [4.884, 10.202, 18.775], [8.966, 8.765, 12.248], [0.317, 9.413, 15.388], [5.811, 6.525, 13.763], [8.662, 6.566, 16.785], [0.626, 3.145, 15.818], [0.801, 1.109, 16.751], [9.951, 4.657, 14.369], [9.947, 6.86, 18.796], [9.245, 2.74, 18.39], [5.444, 4.822, 13.874], [0.303, 8.383, 16.86], [1.596, 3.213, 18.672], [10.461, 8.197, 14.115], [7.163, 0.04, 16.05]]}, "notes_on_the_results": {"known_limit": "Where our DFT code holds a lanthanide's 4f shell in the core, it uses pslibrary's PAW files with an added f projector. That projector was set by agreement with VASP, so a repeat in VASP isn't wholly independent. "}, "run_times": ["melt and quench of 2 cells with the learned potential PET-MAD, 64 runs (167 atoms): 3,159 to 6,174 s each on 4 vCPUs (AMD EPYC).", "r²SCAN relaxation in our DFT code, 128 runs (167 atoms): 173 to 892 s each on 16 vCPUs (AMD EPYC, Intel Xeon).", "HSE06 single point in our DFT code, 4 runs (167 atoms): 528 to 905 s each on 16 vCPUs (AMD EPYC)."]}